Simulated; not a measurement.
{"formula": "RbErO2", "space_group": "R-3m", "property": "dielectric response", "method": {"name": "r²SCAN perturbation theory, at 0 K", "program": "our DFT code", "known_error": "In our tests against measurements, in r²SCAN, electronic permittivities of main-group and closed-shell compounds were typically 4% too high (65 crystals), and static ones under 20 were 4% off (85, mostly measured at room temperature); in oxides with 4f in the core, three electronic ones were within 7% and four static ones under 30 were 1 to 22% off."}, "notes": ["The indices and the reflectance, at normal incidence, hold well below the gap and above the vibrations, and the polarisability is by Clausius and Mossotti's relation. A single permittivity is a mean over directions, and the single index and the reflectance follow from the mean electronic permittivity. The principal indices are listed lowest first, and the birefringence is their spread.", "Tensors have x along a and y in the plane of a and b, and a Born tensor is that of the atom at its site's listed position, with a row for each direction of the field.", "The listed frequencies are harmonic, at Γ and transverse, with each degenerate set given once. Stability away from Γ wasn't calculated.", "The remaining notes are on the crystal's structure and ground state.", "Er is calculated as trivalent, with its 4f electrons held in the core, so their moment and levels are left out. Its PAW file is pslibrary's, regenerated with an added f projector that was set by agreement with VASP.", "The gap in r²SCAN is usually too narrow, but the 4f levels that are left out, above all Pr's and Tb's, can really lie inside a wide gap, and make the real one narrower still."], "structure": {"cell": {"a": 3.435, "c": 19.481}, "sites": [["Rb", "3a", 0, 0, 0], ["Er", "3b", 0, 0, 0.5], ["O", "6c", 0, 0, 0.2247]], "relaxed_in": "r²SCAN", "starting_structure": "a measured one from the Crystallography Open Database"}, "values": {"static_permittivity": 14.1, "electronic_permittivity": 3.45, "ionic_permittivity": 10.6, "refractive_index": 1.86, "principal_refractive_indices": [1.795, 1.888, 1.888], "birefringence": 0.094, "reflectance_below_the_gap": 0.09, "electronic_polarisability_Å3_per_formula_unit": 7.12, "static_permittivity_tensor": [[16.2, 0, 0], [0, 16.2, 0], [0, 0, 9.8]], "electronic_permittivity_tensor": [[3.57, 0, 0], [0, 3.57, 0], [0, 0, 3.22]], "born_charges_e": [{"site": "Rb", "mean": 1.28, "tensor": [[1.07, 0, 0], [0, 1.07, 0], [0, 0, 1.68]]}, {"site": "Er", "mean": 3.59, "tensor": [[4.12, 0, 0], [0, 4.12, 0], [0, 0, 2.51]]}, {"site": "O", "mean": -2.43, "tensor": [[-2.6, 0, 0], [0, -2.6, 0], [0, 0, -2.1]]}], "infrared_active_frequencies_cm-1": [70, 148, 240, 342], "permittivity_that_each_adds": [0.25, 1.08, 8.18, 1.11], "other_optical_frequencies_cm-1": [371, 492], "highest_polar_longitudinal_frequency_cm-1": 507}, "ground_state": {"method": "r²SCAN", "program": "our DFT code", "energy_above_hull_meV_per_atom": 0, "magnetic_order_without_4f_moments": "none"}, "notes_on_the_results": {"notes": ["Of the 10.6 that the ions add to the mean permittivity, 8.18 comes from the vibration at 240 cm⁻¹ (kinetic energy 87% O and 12% Er), 1.11 from that at 342 cm⁻¹ (78% O and 21% Er) and 1.08 from that at 148 cm⁻¹ (69% Rb, 20% Er and 11% O). The lowest vibration that adds 0.1 or more is at 70 cm⁻¹ (69% Rb and 29% Er), and adds 0.25. The polar vibrations' mean frequency, weighted by what each adds and taken over inverse squares, is 206 cm⁻¹.", "The lowest optical vibration's kinetic energy is 69% Rb and 29% Er, and the highest one's 100% O.", "The structure's symmetry forbids piezoelectricity."]}, "run_times": {"this_property": ["Our DFT code, r²SCAN DFPT Γ-point phonons, permittivity and Born charges with their ground state (4 atoms, 196 k-points, 256-point k-mesh for the field's response in a reduced basis, 672-point k-mesh for the sum of the electric susceptibility): 1.9 min on 4 vCPUs (AMD EPYC)."]}}